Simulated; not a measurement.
{"formula": "LiPtCl4", "space_group": "C2/c", "property": "refractive index and optical absorption", "method": {"name": "r²SCAN+rVV10 by independent particles, moved to HSE06's gap, without excitons, local fields, phonons or spin–orbit coupling", "program": "dft", "known_error": "We have no test on magnets, and in our tests on 54 other crystals with direct gaps over 1.2 eV, it missed the refractive index measured below the gap by 3% on average."}, "notes": ["In a magnet one shift for all transitions is crude, and those within an ion's own shell, which colour many such crystals, are missing. Its magnetic order, with its orbitals, has less symmetry than the given structure, and so adds to any difference between polarisations. Domains, or warmth, would average that part out. Local fields would lower the index and the absorption most for light polarised perpendicular to its layers. In our tests on four layered semiconductors, that index less the one within the layers was 0.2 to 0.6 too high, so a large birefringence may be half the real one, and a small one many times too small or of the wrong sign. If p, d or f levels of Pt form a band edge, spin–orbit coupling mixes them, which can brighten a weak or forbidden transition, though not one that parity forbids, and can shrink the spread between polarisations.", "Spin–orbit coupling, which is left out, may change the gap and this spectrum.", "The onsets share the error of HSE06's gap. In our one test on a magnet of a 4d or 5d metal HSE06's gap was about 2 eV wider than the measured one, and in 44 magnetic insulators of 3d metals it missed by 0.7 eV on average.", "The remaining notes are on the crystal's structure and ground state.", "Without a U, the gap in r²SCAN+rVV10 of a compound with moments on an open d shell can be several times too narrow.", "The magnetic orders were compared without spin–orbit coupling, which is strong on Pt, and can change which is lowest.", "r²SCAN+rVV10 can choose the wrong magnetic order, or give one to a crystal that really has none."], "structure": {"cell": {"a": 15.126, "b": 3.671, "c": 12.297, "beta": 131.73}, "sites": [["Li", "4e", 0, 0.4866, 0.25], ["Pt", "4a", 0, 0, 0], ["Cl", "8f", 0.1171, 0.0121, 0.9398], ["Cl", "8f", 0.1217, 0.4394, 0.179]], "relaxed_in": "r²SCAN+rVV10", "starting_structure": "a calculated one from the Alexandria database"}, "values": {"refractive_index_at_long_wavelengths": 2.17, "electronic_permittivity": 4.73, "refractive_index_at_589_nm": 3.11, "refractive_index_at_589_nm_by_polarisation": {"at 23° from a": 2.25, "at 19° from c": 2.27, "along b": 4.79}, "birefringence_at_long_wavelengths": 0.282, "birefringence_at_589_nm": 2.545, "abbe_number": null, "onset_of_direct_absorption_at_1_per_μm_eV": 2.08, "onset_above_band_gap_eV": 0.03, "onset_of_direct_absorption_at_10_per_μm_eV": 2.13, "direct_absorption_at_589_nm_per_μm": 4.3, "efficiency_of_an_ideal_solar_cell_0.5_μm_thick_by_direct_absorption_percent": 13.4}, "ground_state": {"method": "r²SCAN+rVV10", "program": "dft", "energy_above_hull_meV_per_atom": 68, "magnetic_order": "antiferromagnetic"}, "notes_on_the_results": {"notes": ["Every transition is moved up by 1.00 eV, which makes the least direct gap 2.05 eV, as in HSE06. That is also its band gap.", "The transition across r²SCAN+rVV10's least direct gap is forbidden or nearly so: its Kane energy 2|p|²/m is under 0.01 eV. The first transition at that point whose mean Kane energy is 1 eV or more lies 2.75 eV higher. But absorption is strong just above that gap, so the transition across the least direct gap doesn't describe the edge.", "Some polarisation reaches 1 per μm at 2.06 eV, and at 2.16 eV all of them do, a spread of 0.09 eV. The first polarisation lies along b and the last at 22° from c, 89° apart.", "Up to 9 eV, the mean ε₂, smoothed by 0.1 eV, has peaks of 3.9 at 2.2 eV, 3.0 at 3.5 eV, 3.7 at 5.0 eV and 5.2 at 6.1 eV.", "Light of 589 nm lies above the direct gap, so the index there is the real part of a complex one, which we haven't tested and which can change fast with the wavelength. The mean index doesn't rise from 656 nm to 486, where it is 2.44 and 2.16, so it has no Abbe number.", "The mean indices, the absorption, its onsets and the efficiency are from n and k averaged over the three principal polarisations, whose permittivities are the eigenvalues of the complex tensor. The electronic permittivity is the mean of those eigenvalues in the static limit, and so needn't be the mean index squared. At 589 nm the three polarisations have indices of 2.25, 2.27 and 4.79, and coefficients 4πk/λ of 0.52, 0.56 and 12 per μm. The onsets that are given for single polarisations are for linear ones, which needn't be these. Where the polarisations differ much, a real film or powder can be far from their mean, depending on its grains' size and orientation.", "Sunlight (AM1.5G) offers 13.6 mA/cm² above the band gap of 2.05 eV, of which a film 500 nm thick on a mirror, with no reflection at its front, absorbs 8.4. With only the radiative loss of a perfect absorber with that gap, a film's efficiency would be 13.4%.", "At photon energies where a polarisation has a negative ε₁ and an ε₂ under 0.05, it reflects light and hardly absorbs it, so its k counts as zero in the absorption, the onsets and the efficiency."]}, "run_times": {"this_property": ["HSE06 single point with band energies (48 atoms, 6 k-points, bands at 6 k-points, spin-polarised): 3.4 min on 32 vCPUs (Intel Xeon).", "r²SCAN+rVV10 single point with independent-particle optics (48 atoms, 48 k-points, 428 bands, k·p interpolation between the k-points, spin-polarised): 8.4 min on 16 vCPUs (Intel Xeon).", "r²SCAN+rVV10 single point with independent-particle optics (48 atoms, 48 k-points, 1 k-point for the optics, 107 empty bands, spin-polarised): 6.3 min on 16 vCPUs (Intel Xeon).", "Together these used 5.7 vCPU-hours."]}}